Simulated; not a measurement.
{"formula": "KMo3O9", "space_group": "C2/m", "property": "the gap, split-off energies, and Rashba and valley splittings of an insulator", "method": {"name": "a study of the band edges with spin–orbit coupling, starting from the crystal as relaxed in r²SCAN", "program": "dft", "settings": {"functional": "r2SCAN"}, "run_in": "r²SCAN with spin–orbit coupling", "as_run": ["The DFT code calculated the crystal again in r²SCAN with spin–orbit coupling, self-consistently and with no atom moved."], "in_general": "The DFT code finds the band edges self-consistently with spin–orbit coupling, on the ground state's structure. A Rashba or other linear coefficient is half the slope at which the spins' branches part, from where time reversal joins them. In r²SCAN, split-off energies lie typically 5% under the measurements in Carrier and Wei (arXiv:cond-mat/0403409). One giant Rashba splitting matches Sakano's photoemission (arXiv:1205.3005). The gaps are too narrow. The DFT code gives the levels and spins. Our own scripts take their differences and slopes, and take the crystal field out of a split-off energy by Hopfield's model."}, "notes": ["The DFT code calculated the crystal again in r²SCAN with spin–orbit coupling, self-consistently and with no atom moved.", "The crystal has an inversion, which with time reversal keeps every level twofold, so no band's spins are split."], "values": {"band_gap_with_spin–orbit_coupling_in_r²SCAN_in_eV": 0.73, "split-off_energy_of_the_valence_edge_in_r²SCAN_in_eV": null, "spin_splitting_at_the_valence_edge_in_r²SCAN_in_meV": 0, "linear_coefficient_of_the_valence_edge's_spin_splitting_in_r²SCAN_in_eV_Å": 0, "share_of_Rashba's_pattern_in_the_valence_edge's_spins_in_r²SCAN_in_%": 0, "share_of_the_valence_edge's_spins_on_one_axis_in_r²SCAN_in_%": null, "overall_share_of_the_valence_edge's_spins_on_one_axis_in_r²SCAN_in_%": null, "split-off_energy_of_the_conduction_edge_in_r²SCAN_in_eV": null, "spin_splitting_at_the_conduction_edge_in_r²SCAN_in_meV": 0, "linear_coefficient_of_the_conduction_edge's_spin_splitting_in_r²SCAN_in_eV_Å": 0, "share_of_Rashba's_pattern_in_the_conduction_edge's_spins_in_r²SCAN_in_%": 0, "share_of_the_conduction_edge's_spins_on_one_axis_in_r²SCAN_in_%": null, "overall_share_of_the_conduction_edge's_spins_on_one_axis_in_r²SCAN_in_%": null, "valley_splitting_of_the_valence_edge_in_r²SCAN_in_meV": 0}, "structure": {"cell": {"a": 14.605, "b": 7.658, "c": 6.397, "beta": 92.57}, "sites": [["K", "4i", 0.1896, 0, 0.8379], ["Mo", "4i", 0.3765, 0, 0.3617], ["Mo", "8j", 0.0602, 0.2402, 0.2663], ["O", "4g", 0, 0.2408, 0], ["O", "4i", 0.0384, 0, 0.2955], ["O", "4i", 0.2755, 0, 0.4841], ["O", "4i", 0.3481, 0, 0.1012], ["O", "4i", 0.461, 0, 0.6951], ["O", "8j", 0.0829, 0.2632, 0.5865], ["O", "8j", 0.17, 0.2373, 0.1988]], "relaxed_in": "r²SCAN", "starting_structure": "a measured one from the Crystallography Open Database"}, "notes_on_the_results": {"notes": ["Band gap with the coupling: 0.73 eV, indirect, from a point near k = (0, 0.5, 0) to a point near k = (0.17, 0.5, −0.29), against 0.74 eV without it. At the valence edge's k-point the direct gap is only 22 meV wider. Here k is in the reciprocal axes of the conventional cell.", "Without the coupling, neither edge is a threefold level that lies clear of the other bands, so no split-off energy is given."]}, "run_times": {"this_calculation": ["r²SCAN+SOC single point with band energies (26 atoms, 48 k-points, with a search for the band edges over many further k-points): 2.2 min on 16 vCPUs (Intel Xeon)."]}}